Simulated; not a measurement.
{"formula": "ZrCoRuSn", "space_group": "F-43m", "property": "optical response and colour of a metal", "method": {"name": "r²SCAN", "program": "dft", "known_error": "In our tests on 21 metals, its reflectance near 633 nm missed the measured one by 4 percentage points in the median, but by 19 to 28 in copper, TiN and AuAl₂, and in an earlier test by 38 in VN."}, "notes": ["The spectrum is that of independent particles, without local fields or spin–orbit coupling. The free electrons' damping isn't calculated, but taken as 0.1 eV. The transitions between bands are smeared by 0.1 eV, and their lifetimes, which would smooth peaks and dips, are left out.", "A reflectance is a flat surface's at normal incidence, and the colour is that of its mirror reflection in daylight. They and ε are means over polarisations. The film is free-standing and has that mean ε, and the sunlight is AM1.5G. The sphere is far smaller than the wavelength, and a value for a range is a mean over photon energy.", "These are the figures of the magnetic order that is given, and can change much with that order. The plasma energy and colour can be far off if the moments are false. Its magnetic order, with its orbitals, has less symmetry than the structure, and so adds to any difference between polarisations. Domains, or warmth, would average that part out.", "The lowest plasmon is taken as the first energy at which ε₁ rises through zero with an ε₂ under 2, or under 5 if that zero is sharp. The strongest peak of energy loss can lie far higher. Over 8 eV ε₁ often grazes zero, so the plasmon can be many eV wide, and another zero could have counted. Its energy hasn't been tested against measurement.", "The remaining notes are on the crystal's structure and ground state.", "r²SCAN puts the magnetic metals Cr, Fe and Co too low in energy beside many of their compounds, so one that has been made can seem unstable, most of all where that element is among its competing phases.", "r²SCAN can give a metal moments that are too large, or that the real one lacks, and can choose the wrong order."], "values": {"unscreened_plasma_energy_of_free_electrons_eV": 3.0, "polarisation_of_plasmon_and_onset": "in the direction in which the crystal conducts best", "lowest_plasmon_eV": 16.06, "interband_onset_eV": null, "reflectance_percent": {"450 nm": 48, "550 nm": 49, "633 nm": 42, "650 nm": 41}, "permittivity_at_633_nm": {"ε1": 16, "ε2": 11}, "interband_ε2": {"0.5 eV": 31, "0.75 eV": 20, "1 eV": 12, "1.25 eV": 13, "1.5 eV": 14, "2 eV": 11, "3 eV": 19, "5 eV": 12}, "colour_CIELAB": {"L*": 74, "a*": -6, "b*": 0, "C*": 6}, "sunlight_absorbed_by_an_opaque_piece_percent": 54, "daylight_through_a_10_nm_film_percent": 23, "width_of_hyperbolic_range_eV": null, "absorption_of_a_small_sphere_in_water_um2_per_um3": {"400 to 700 nm": 6.9, "700 to 1350 nm": 4.5}, "mean_interband_ε2_from_800_to_2500_nm": 17}, "structure": {"cell": {"a": 6.378}, "sites": [["Zr", "4a", 0, 0, 0], ["Co", "4c", 0.25, 0.25, 0.25], ["Ru", "4d", 0.75, 0.75, 0.75], ["Sn", "4b", 0.5, 0.5, 0.5]], "relaxed_in": "r²SCAN", "starting_structure": "a calculated one from the Open Quantum Materials Database"}, "ground_state": {"method": "r²SCAN", "program": "dft", "energy_above_hull_meV_per_atom": 64, "magnetic_order": "antiferromagnetic"}, "notes_on_the_results": {"notes": ["The DFT code found the electrons' ground state again for the spectrum, with its own PAW datasets, at the structure that an earlier build had relaxed. The spectrum's ε₁ includes, at each photon energy, the part from the empty bands above those that are summed, and from the atoms' cores where their datasets allow that.", "The free electrons' plasma energy is 3.00 eV (3.1 along a, 3.1 along b and 2.7 along c). The plasmon is given for light polarised in the direction in which the crystal conducts best. That polarisation's ε₁ first rises through zero at 0.85 eV, but with an ε₂ of 18 that is too damped to count as a plasmon. The lowest zero that is sharp, or has little loss, is the plasmon at 16.06 eV.", "Up to 8 eV, the mean ε₂ of the transitions between bands has local peaks of 15 at 1.4 eV and 26 at 3.7 eV. For light polarised in the direction in which the crystal conducts best, the ε₂ of the transitions between bands is already over 1 at 0.3 eV, the lowest energy that is looked at, so no onset is given. A clear window, in which it stays under 1 just above the plasmon, is looked for only where the plasmon lies under 5 eV.", "At 633 nm, depending on the polarisation, the reflectance runs from 40 to 45%, a contrast of 5 points.", "Between 0.5 and 5 eV, a small sphere of it in water absorbs with its most prominent peak at 0.92 eV, where its cross-section for each volume is 5.3 μm² per μm³ and ε is 2.8 + 14i for the polarisation that absorbs most. By 5 eV that cross-section has risen further, to 45. The sphere's plasmon needs ε₁ near −3.5 and a small ε₂.", "From 0.48 eV to 0.84 eV, ε₁ is negative for one polarisation and positive for another. But to count as hyperbolic it has to be larger in size than ε₂ in both, and no such range is 0.05 eV wide. Within that stretch it comes nearest at 0.75 eV, where ε is −3.5 + 22i along a and 3.2 + 22i along c.", "The order of its spins splits polarisations that the structure makes alike, so its contrast between polarisations and any hyperbolic range may owe something to that order, and aren't given as values.", "ε₁ only grazes zero at the plasmon of 16.06 eV, so a small change in ε₁ would remove that crossing. At energies just above the plasmon it stays under 0.02, and it turns negative again at 16.17 eV. Its widest positive stretch after that is from 18.72 eV to the spectrum's end, at 24.00 eV."]}, "run_times": {"this_property": ["r²SCAN single point with independent-particle optics (8 atoms, 640 k-points, 71 empty bands, k·p interpolation between 320 of the k-points, spin-polarised): 50 s on 16 vCPUs (Intel Xeon)."]}}